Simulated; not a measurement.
{"formula": "Sr2IrZn3", "space_group": "Fmmm", "property": "electric field gradients and quadrupole couplings", "method": {"name": "r²SCAN", "program": "dft", "known_error": "These runs use's own PAW data, which differ from the ground state's."}, "notes": ["The gradients are for atoms at rest. Vzz is the tensor's principal value of largest size. A coupling is the size of eQVzz/h, for the isotope's tabulated quadrupole moment Q (Stone, IAEA, INDC(NDS)-0833, 2021). A site's number counts its element's sites in the structure's order.", "Spin–orbit coupling is left out, which can move the gradients at and beside Ir. In our tests it moved some heavy elements' by next to nothing, and Bi's in Bi₂Se₃ by over half."], "caution": "Some of these results are doubtful; see the notes after them.", "structure": {"cell": {"a": 8.727, "b": 8.838, "c": 14.916}, "sites": [["Sr", "8f", 0.25, 0.25, 0.25], ["Sr", "8g", 0.2428, 0, 0], ["Ir", "8i", 0, 0, 0.1616], ["Zn", "8i", 0, 0, 0.3272], ["Zn", "16m", 0, 0.2479, 0.0856]], "relaxed_in": "r²SCAN", "starting_structure": "a calculated one from the Alexandria database"}, "values": {"sites": {"Sr1": {"Vzz_1e21_V_per_m2": -3.95, "asymmetry": 0.97, "isotope": "87Sr", "quadrupole_coupling_size_MHz": 29.1, "highest_NQR_line_MHz": 4.46}, "Sr2": {"Vzz_1e21_V_per_m2": 3.75, "asymmetry": 0.83, "isotope": "87Sr", "quadrupole_coupling_size_MHz": 27.6, "highest_NQR_line_MHz": 4.34}, "Ir": {"Vzz_1e21_V_per_m2": 15.6, "asymmetry": 0.36, "Vzz_axis": "along a", "isotope": "191Ir", "quadrupole_coupling_size_MHz": 307, "highest_NQR_line_MHz": 157}, "Zn1": {"Vzz_1e21_V_per_m2": 8.63, "asymmetry": 0.71, "isotope": "67Zn", "quadrupole_coupling_size_MHz": 25.4, "highest_NQR_line_MHz": 7.06}, "Zn2": {"Vzz_1e21_V_per_m2": -6.94, "asymmetry": 1.0, "isotope": "67Zn", "quadrupole_coupling_size_MHz": 20.5, "highest_NQR_line_MHz": 5.42}}}, "ground_state": {"method": "r²SCAN", "program": "dft", "energy_above_hull_meV_per_atom": 67, "magnetic_order": "none"}, "notes_on_the_results": {"notes": ["By Löwdin's projections in the DFT code, Ir's d orbitals hold 8.52 electrons, and dxy + dx²−y² − (dxz + dyz)/2 − dz² is −0.02, with z along the axis of Vzz. These counts move charge from anions to cations, so they compare only between sites with like neighbours, and to about 0.03 electron. A positive imbalance makes Vzz more positive, but uneven p orbitals, which aren't counted, often outweigh it.", "The gradient at Ir is less sure than the known error says.", "At Sr1, Sr2, Zn1 and Zn2, a coarser mesh of k-points may change the gradient by up to a quarter, or by 0.04 × 10²¹ V/m² where it is small.", "Where the asymmetry is near 1, Vzz's sign and axis say little."]}, "run_times": {"this_property": ["r²SCAN single point with electric field gradients (12 atoms, 600 k-points): 2.2 min on 4 vCPUs (Intel Xeon).", "r²SCAN single point with electric field gradients on a coarser k-mesh as a check (12 atoms, 360 k-points): 38 s on 4 vCPUs (Intel Xeon).", "r²SCAN single point (12 atoms, 360 k-points): 18 s on 16 vCPUs (AMD EPYC).", "Together these used 16 vCPU-minutes."]}}